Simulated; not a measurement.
{"formula": "YCuSnTe3", "space_group": "Cmcm", "property": "refractive index and optical absorption", "method": {"name": "r²SCAN+rVV10 by independent particles, moved to HSE06's gap, without excitons, local fields, phonons or spin–orbit coupling", "program": "dft", "known_error": "In our tests on 54 crystals with direct gaps over 1.2 eV, it missed the refractive index measured below the gap by 3% on average, while Abbe numbers were about a quarter too high, and absorption near the edge was often only half the measured."}, "notes": ["If p, d or f levels of Te form a band edge, spin–orbit coupling mixes them, which can brighten a weak or forbidden transition, though not one that parity forbids, and can shrink the spread between polarisations.", "The onsets share the error of HSE06's gap. In our tests on 80 compounds of Cu or Ag, HSE06 missed the measured gap by 0.35 eV on average, and was usually too narrow.", "Coordinates of k are in the reciprocal axes of the conventional cell.", "The remaining notes are on the crystal's structure and ground state.", "r²SCAN+rVV10 puts Cu's and Ag's filled d levels too high, so such a compound's gap is typically 0.6 to 1.1 eV too narrow, and can close.", "With spin–orbit coupling a gap in r²SCAN+rVV10 is usually too narrow, so it needn't be nearer the real one than the gap without."], "caution": "Some of these results are doubtful; see the notes after them.", "values": {"refractive_index_at_long_wavelengths": 3.68, "electronic_permittivity": 13.5, "refractive_index_at_589_nm": 5.12, "refractive_index_at_589_nm_by_polarisation": {"along a": 5.55, "along b": 5.0, "along c": 4.79}, "birefringence_at_long_wavelengths": 0.303, "birefringence_at_589_nm": 0.753, "abbe_number": null, "onset_of_direct_absorption_at_1_per_μm_eV": 1.63, "onset_above_band_gap_eV": 0.72, "onset_of_direct_absorption_at_10_per_μm_eV": 2.08, "direct_absorption_at_589_nm_per_μm": 12, "efficiency_of_an_ideal_solar_cell_0.5_μm_thick_by_direct_absorption_percent": 14.3}, "structure": {"cell": {"a": 4.231, "b": 14.328, "c": 11.134}, "sites": [["Y", "4a", 0, 0, 0], ["Cu", "4c", 0, 0.4721, 0.25], ["Sn", "4c", 0, 0.7654, 0.25], ["Te", "4c", 0, 0.0857, 0.25], ["Te", "8f", 0, 0.3547, 0.0683]], "relaxed_in": "r²SCAN+rVV10", "starting_structure": "a calculated one from the Open Quantum Materials Database"}, "ground_state": {"method": "r²SCAN+rVV10", "program": "dft", "energy_above_hull_meV_per_atom": 49, "magnetic_order": "none"}, "notes_on_the_results": {"notes": ["Every transition is moved up by 0.38 eV, which makes the least direct gap 1.43 eV, as in HSE06. The band gap in HSE06 is 0.91 eV, and without phonons nothing is absorbed between the two.", "The transition across r²SCAN+rVV10's least direct gap, at the zone-boundary point k = (0, 1, 0), is weak: its Kane energy 2|p|²/m is 0.24 eV, as a mean over polarisations (0.72 along a, 0.00 along b and 0.00 along c). The first transition at that point whose mean Kane energy is 1 eV or more lies 0.62 eV higher.", "Some polarisation reaches 1 per μm at 1.55 eV, and at 1.74 eV all of them do, a spread of 0.19 eV. By axis, it is first reached at 1.55 eV along a, 1.74 eV along b and 1.59 eV along c.", "Up to 8 eV, the mean ε₂, smoothed by 0.1 eV, has a peak of 25 at 2.8 eV.", "Light of 589 nm lies above the direct gap, so the index there is the real part of a complex one, which we haven't tested and which can change fast with the wavelength. The mean index rises by 0.5761 from 656 to 486 nm, for an Abbe number of 7.2, which doesn't count, since the crystal absorbs at or near those wavelengths.", "Sunlight (AM1.5G) offers 52.1 mA/cm² above the band gap of 0.91 eV, of which a film 500 nm thick on a mirror, with no reflection at its front, absorbs 25.7 by direct transitions. With only the radiative loss of a perfect absorber with that gap, a film's efficiency would be 14.3%. With so indirect a gap a real film also absorbs with a phonon's help, as silicon does, and could be far more efficient.", "Spin–orbit coupling, which is left out, narrows the least direct gap by 0.15 eV, and may move the onsets by as much."]}, "run_times": {"this_property": ["HSE06 single point with band energies (12 atoms, 81 k-points, bands at 7 k-points): 65 s on 16 vCPUs (AMD EPYC).", "HSE06 single point (12 atoms, 81 k-points): 37 s on 16 vCPUs (AMD EPYC).", "r²SCAN+rVV10 single point with independent-particle optics (12 atoms, 120 k-points, 60-point k-mesh for the optics, 163 bands, k·p interpolation between the k-points): 2.6 min on 4 vCPUs (AMD EPYC).", "r²SCAN+rVV10 single point with independent-particle optics (12 atoms, 120 k-points, 1 k-point for the optics, 29 empty bands): 50 s on 4 vCPUs (AMD EPYC).", "Together these used 41 vCPU-minutes."]}}